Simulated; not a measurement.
{"formula": "KAl9O14", "space_group": "P2_1/c", "property": "effective masses", "method": {"name": "r²SCAN without spin–orbit coupling or phonons, as the bare bands' conductivity masses, averaged over each edge's carriers at 300 K", "program": "The DFT code and BoltzTraP2 26.3.1", "known_error": "We have no test on bands as narrow as its holes', whose masses depend strongly on the functional, and whose real carriers often hop as small polarons, while in our tests the electrons' masses of 12 semiconductors were 8% off HSE06's."}, "notes": ["A carrier's mass is the harmonic mean over directions.", "The distance to the next band is the least at one k-point, among the states within 0.1 eV of the edge.", "Values are capped at 50 mₑ. A heavier mass is only rough, and the interpolation's noise can make it far too light.", "Coordinates of k are in the reciprocal axes of the conventional cell.", "The remaining notes are on the crystal's structure and ground state.", "The gap in r²SCAN is typically 20 to 30% too narrow, by our tests."], "values": {"electron_mass_mₑ": 0.44, "electron_masses_by_direction_mₑ": {"at 19° from the normal to the ab plane": 0.47, "across that direction": 0.43}, "electron_density_of_states_mass_mₑ": 0.43, "effective_density_of_conduction_states_at_300_K_per_cm3": 7.2e+18, "conduction_bottom_at": "Γ", "distance_to_the_next_conduction_band_eV": 2.17, "hole_mass_mₑ": 5.6, "hole_masses_by_direction_mₑ": {"along b": 3.4, "at 2° from c": 4.5, "at 2° from the normal to the bc plane": "over 50"}, "hole_density_of_states_mass_mₑ": 7.1, "effective_density_of_valence_states_at_300_K_per_cm3": 4.7e+20, "valence_top_at": "zone-boundary point k = (0.5, 0, 0)", "distance_to_the_next_valence_band_eV": 0.0}, "structure": {"cell": {"a": 8.197, "b": 7.68, "c": 9.694, "beta": 121.76}, "sites": [["K", "2a", 0, 0, 0], ["Al", "2b", 0.5, 0, 0], ["Al", "4e", 0.1739, 0.0024, 0.6716], ["Al", "4e", 0.1762, 0.1884, 0.4075], ["Al", "4e", 0.2293, 0.6655, 0.8784], ["Al", "4e", 0.4345, 0.3233, 0.7785], ["O", "4e", 0.0794, 0.7073, 0.2101], ["O", "4e", 0.0959, 0.5628, 0.9492], ["O", "4e", 0.2455, 0.1027, 0.8744], ["O", "4e", 0.2541, 0.2059, 0.6147], ["O", "4e", 0.2941, 0.0415, 0.3323], ["O", "4e", 0.4067, 0.7133, 0.5385], ["O", "4e", 0.4275, 0.5831, 0.2888]], "relaxed_in": "r²SCAN", "starting_structure": "a measured one from the Crystallography Open Database"}, "ground_state": {"method": "r²SCAN", "program": "dft", "energy_above_hull_meV_per_atom": 16, "magnetic_order": "none"}, "notes_on_the_results": {"notes": ["Holes, whose edge lies at the zone-boundary point k = (0.5, 0, 0): 3.36 mₑ along b, 4.47 at 2° from c and 99 at 2° from the normal to the bc plane, with a harmonic mean of 5.64. Their density-of-states mass, with all bands and valleys, is 7.08 mₑ. At the edge's own wavevector, the next band lies 0.21 eV lower. Among the states within 0.1 eV of the edge, that vertical distance falls to zero."]}, "run_times": {"this_property": ["r²SCAN single point with band energies, 5 runs (48 atoms, 3×3×3 k-mesh): from 17 s (bands at 39 k-points) to 70 s (bands at 320 k-points) on 16 vCPUs (AMD EPYC), summing to 4.0 min.", "BoltzTraP2, band interpolation and Boltzmann transport (48 atoms, 7 bands, 512 irreducible k-points): 4 s on 4 vCPUs (AMD EPYC).", "Together these used 64 vCPU-minutes."]}}